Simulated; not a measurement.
{"material": "amorphous SiO₂/largely crystalline HfO₂ with an oxide layer of 50% Al and 50% Dy", "family": "dipole layers between amorphous silica and largely crystalline hafnia", "design": {"dopant": "Al", "codopant": "Dy", "share": 50}, "added_cations_1e14_per_cm2": {"Al": 3.63, "Dy": 3.63}, "method": "Learned potentials made this structure. NEP89 quenched the two films, and PET-MAD relaxed them, and then, with every mass set to 25 u, melted the middle of the stack at 5000 K, held it at 3200 K for 4.5 ps, cooled it to 1400 K in 9 ps and then to 100 K, and relaxed it. r²SCAN in our DFT code at 500 eV (PAW, Γ point, dipole correction) then relaxed it for up to 12 steps, towards 0.12 eV/Å. Atoms tagged 0 stayed where the potentials put them, and those tagged 2 moved as one body. The undoped stacks' and crystalline oxides' values were calculated beforehand in our DFT code, with the same PAW files. A threshold shift is the vacuum step of a blank, which is the same stack with a layer of HfO₂, less this stack's. The learned potential is poor for open 4f shells, so it melted Y in place of Dy, and only the DFT relaxation tells the two apart. There Dy is trivalent, with its 4f electrons held in the core, so their levels are left out of the gap.", "check_against_measurements": "This method missed its check: for six elements, differences between mean shifts were 0.32 V off, where 0.25 was allowed and predicting no change gives 0.44. That supports a large change's direction, and not its size. The other quantities are unchecked. Measured with Al alone, in other stacks: +40 mV for each 10¹⁴/cm² (Suarez-Segovia et al., IEEE Electron Device Letters), and +0.12 V for 0.56 nm of its oxide (Zheng et al., IEEE Transactions on Electron Devices, 2022). Measured with Dy alone, in other stacks: about −0.25 V from a 1 nm cap, of which an unknown share reached the interface (Van Elshocht et al., Journal of Vacuum Science and Technology B 27, 209, 2009).", "limits": "There is no silicon channel, gate metal or fixed charge, and the layer was put at the interface by hand. The potentials have no explicit long-range electrostatics. PET-MAD's energies favour large dipoles more than r²SCAN's do, so it probably exaggerates differences between layers. The slab's free faces can set its gap. The melt's height is fixed by an assumed volume for each oxide, which the added thickness mostly repeats.", "note": "This is one small glass. Its step scatters from glass to glass by 0.6 to 1.2 V, depending on the layer, so only the mean of many is a prediction. A state's shares are as our DFT code divides it among the atoms, and another division would give other shares.", "caution": "Some of these results are doubtful; see the notes after them.", "zero_of_the_shifts": "The blank only adds HfO₂ to HfO₂, which should shift nothing, yet its vacuum step lies 0.26 ± 0.05 V from that of the stack with no layer, for an unknown cause. So the zero of these shifts is unsure by about that much, and those from the blank were mostly more negative than the measured ones. This layer's mean shift is negative from the blank and positive from the stack with no layer, so the calculation doesn't show which way it moves a threshold.", "threshold_shift_of_all_cells_V": {"mean": -0.203, "standard_error": 0.077, "cells": 127, "mean_from_the_stack_with_no_layer": 0.067}, "r2SCAN": {"vacuum_step_hafnia_less_silica_eV": -0.943, "slab_gap_eV": 4.187, "highest_filled_state_shares": {"Si": 0.0, "O": 0.95, "Hf": 0.03, "Al": 0.01, "Dy": 0.01}, "lowest_empty_state_shares": {"Si": 0.0, "O": 0.39, "Hf": 0.61, "Al": 0.0, "Dy": 0.0}, "threshold_shift_V": -1.199, "largest_force_left_eV_per_angstrom": 0.116, "dopants": {"Al": {"effective_coordination_number": 4.15, "oxygen_bond_angstrom": 1.781, "share_of_its_oxygens_on_Si": 0.2, "share_of_its_oxygens_on_Hf": 0.67}, "Dy": {"effective_coordination_number": 4.54, "oxygen_bond_angstrom": 2.243, "share_of_its_oxygens_on_Si": 0.4, "share_of_its_oxygens_on_Hf": 0.47}}, "Si_O_Si_bridges": 43, "oxygens_on_one_Si": 10, "O_O_bonds": 0}, "structure_from_the_learned_potentials": {"cell_angstrom": [10.5, 10.5, 29.0], "elements": "Si Si O O O Si O Si Si O O Si O O Si O O O O O O Si O O Si Si Si Si O O O Si O O O O Si O Si O O O O O Si O O O Si O O Si O Si O O Si O O O Si O Si O O O O O Si O Si O Hf O Hf O O O O O O O O O Hf Hf Hf Hf O O O O O O O Hf Hf Hf O O O O O Hf Hf O O O O Hf O Hf O O O Hf O Hf Hf O Hf O O Hf O O O O Hf Hf Hf O Hf O O O O O Hf O Hf O O O Al O Dy Al O Dy O Al O O O O O O Dy Dy O O O Al", "tags": "11010011101110000100101101000010011000100000001101111100010111110011101111111111112121212122211211222122222122221212212212121221212111212111122211111111111111111111", "positions_angstrom": [[9.586, 5.036, 12.573], [5.764, 7.55, 9.658], [6.332, 1.3, 5.326], [5.298, 4.486, 13.024], [5.314, 8.679, 8.534], [4.929, 1.329, 6.18], [4.443, 2.047, 11.937], [7.956, 3.654, 10.682], [1.588, 1.28, 12.853], [9.841, 3.925, 7.054], [5.262, 10.075, 12.351], [6.69, 9.431, 12.029], [6.514, 3.104, 11.066], [1.359, 10.039, 5.573], [8.41, 9.022, 7.521], [3.289, 8.158, 5.754], [5.456, 6.79, 6.55], [8.162, 4.921, 11.719], [3.045, 9.826, 7.766], [9.927, 9.384, 7.092], [4.538, 6.613, 10.142], [8.284, 3.799, 7.515], [1.148, 1.95, 11.442], [9.964, 0.592, 9.862], [10.483, 0.13, 6.218], [10.498, 7.882, 12.37], [7.74, 1.018, 6.101], [6.879, 6.454, 7.244], [4.402, 2.863, 6.26], [0.426, 1.409, 7.088], [9.18, 2.68, 11.058], [3.821, 6.833, 6.533], [3.861, 0.31, 5.49], [4.467, 1.538, 15.341], [9.718, 4.147, 13.864], [8.003, 7.577, 6.916], [0.567, 2.962, 7.48], [3.082, 6.84, 8.011], [10.499, 2.072, 10.343], [7.867, 2.301, 7.087], [8.279, 9.181, 9.113], [9.19, 0.723, 5.347], [6.716, 6.516, 8.864], [3.444, 5.372, 5.906], [4.472, 10.071, 8.539], [1.948, 3.514, 6.905], [2.394, 2.377, 13.741], [4.17, 0.059, 10.064], [2.856, 9.693, 6.136], [1.284, 7.272, 11.62], [2.683, 0.152, 12.353], [3.484, 5.803, 9.198], [6.407, 8.089, 11.064], [3.186, 2.475, 15.173], [8.104, 3.951, 9.107], [0.556, 2.949, 9.098], [3.469, 4.04, 6.856], [9.462, 6.668, 12.794], [7.447, 10.14, 6.883], [7.398, 8.83, 13.343], [5.7, 2.954, 12.486], [0.302, 0.9, 13.757], [1.746, 5.701, 11.653], [0.376, 4.829, 11.627], [3.98, 4.497, 8.361], [5.157, 0.792, 7.714], [2.363, 5.328, 10.212], [7.703, 10.449, 11.259], [4.113, 0.488, 11.648], [7.414, 4.981, 6.819], [8.981, 9.928, 10.374], [9.778, 8.928, 11.361], [7.481, 6.742, 19.454], [2.4, 7.896, 19.919], [7.461, 1.437, 19.467], [5.776, 2.732, 20.018], [9.4, 7.907, 19.991], [5.825, 5.4, 19.863], [9.375, 2.706, 20.073], [0.599, 7.669, 17.986], [8.514, 1.382, 15.404], [5.895, 0.182, 19.814], [2.338, 9.58, 23.665], [5.777, 7.916, 19.932], [2.335, 2.895, 22.139], [2.433, 4.131, 17.485], [5.835, 8.144, 22.145], [9.55, 9.131, 18.239], [4.086, 6.741, 21.659], [7.631, 8.431, 18.206], [9.337, 9.576, 23.67], [7.585, 9.263, 21.852], [2.335, 1.519, 23.612], [7.786, 6.1, 14.966], [0.477, 3.084, 18.18], [4.088, 0.23, 23.237], [2.408, 8.924, 18.102], [6.475, 1.811, 15.651], [2.336, 6.77, 23.614], [0.586, 9.263, 21.849], [0.589, 6.742, 21.658], [4.235, 7.786, 17.882], [0.586, 4.013, 21.846], [5.836, 2.896, 22.139], [7.587, 0.229, 23.238], [2.333, 4.328, 23.666], [7.584, 6.743, 21.659], [2.169, 5.283, 19.344], [4.085, 1.492, 21.655], [7.586, 5.479, 23.238], [0.588, 1.491, 21.654], [9.336, 2.895, 22.139], [9.377, 5.413, 19.305], [5.837, 4.324, 23.668], [9.142, 0.356, 19.158], [4.085, 5.479, 23.24], [7.587, 1.491, 21.655], [5.791, 9.41, 18.092], [0.587, 5.479, 23.237], [9.336, 6.766, 23.612], [0.5, 1.55, 19.494], [4.086, 4.014, 21.851], [6.428, 3.703, 16.209], [9.336, 8.145, 22.143], [0.97, 10.299, 18.493], [4.089, 9.266, 21.848], [9.336, 1.515, 23.608], [4.17, 5.26, 17.835], [2.337, 8.146, 22.142], [4.199, 1.443, 19.524], [0.587, 0.23, 23.235], [1.389, 5.38, 16.44], [4.121, 6.48, 19.479], [6.644, 0.757, 17.5], [5.835, 9.573, 23.673], [3.79, 10.326, 18.384], [9.337, 4.326, 23.666], [2.344, 2.219, 20.008], [5.789, 4.054, 18.305], [7.088, 5.731, 17.746], [0.57, 6.438, 19.61], [5.837, 1.514, 23.607], [7.587, 4.014, 21.849], [5.833, 6.765, 23.614], [4.3, 7.853, 15.963], [4.171, 2.768, 18.026], [9.169, 10.034, 14.422], [3.952, 5.164, 14.036], [6.531, 2.194, 13.625], [0.644, 7.283, 15.703], [0.295, 8.53, 13.803], [7.706, 4.994, 16.259], [5.503, 9.09, 16.136], [2.632, 5.477, 12.953], [7.661, 3.132, 18.414], [1.972, 2.392, 16.266], [9.216, 4.236, 16.684], [9.7, 9.024, 16.251], [6.706, 6.58, 13.39], [10.297, 2.805, 15.393], [4.68, 6.683, 14.652], [3.579, 4.062, 15.349], [2.541, 8.322, 16.111], [9.319, 3.832, 18.46]]}, "structure_after_r2SCAN": {"cell_angstrom": [10.5, 10.5, 29.0], "elements": "Si Si O O O Si O Si Si O O Si O O Si O O O O O O Si O O Si Si Si Si O O O Si O O O O Si O Si O O O O O Si O O O Si O O Si O Si O O Si O O O Si O Si O O O O O Si O Si O Hf O Hf O O O O O O O O O Hf Hf Hf Hf O O O O O O O Hf Hf Hf O O O O O Hf Hf O O O O Hf O Hf O O O Hf O Hf Hf O Hf O O Hf O O O O Hf Hf Hf O Hf O O O O O Hf O Hf O O O Al O Dy Al O Dy O Al O O O O O O Dy Dy O O O Al", "tags": "11010011101110000100101101000010011000100000001101111100010111110011101111111111112121212122211211222122222122221212212212121221212111212111122211111111111111111111", "positions_angstrom": [[9.546, 5.054, 12.525], [5.74, 7.537, 9.642], [6.332, 1.3, 5.326], [5.166, 4.412, 12.897], [5.314, 8.679, 8.534], [4.929, 1.329, 6.18], [4.389, 1.994, 11.828], [7.92, 3.67, 10.674], [1.54, 1.226, 12.767], [9.841, 3.925, 7.054], [5.214, 10.034, 12.345], [6.645, 9.407, 12.013], [6.458, 3.123, 10.964], [1.359, 10.039, 5.573], [8.41, 9.022, 7.521], [3.289, 8.158, 5.754], [5.456, 6.79, 6.55], [8.094, 4.955, 11.708], [3.045, 9.826, 7.766], [9.927, 9.384, 7.092], [4.524, 6.591, 10.138], [8.284, 3.799, 7.515], [1.128, 1.912, 11.363], [9.891, 0.618, 9.828], [10.483, 0.13, 6.218], [10.552, 7.897, 12.297], [7.74, 1.018, 6.101], [6.879, 6.454, 7.244], [4.402, 2.863, 6.26], [0.426, 1.409, 7.088], [9.136, 2.689, 11.062], [3.821, 6.833, 6.533], [3.861, 0.31, 5.49], [4.414, 1.405, 15.124], [9.741, 4.14, 13.779], [8.003, 7.577, 6.916], [0.567, 2.962, 7.48], [3.082, 6.84, 8.011], [10.447, 2.083, 10.32], [7.867, 2.301, 7.087], [8.279, 9.181, 9.113], [9.19, 0.723, 5.347], [6.716, 6.516, 8.864], [3.444, 5.372, 5.906], [4.472, 10.071, 8.539], [1.948, 3.514, 6.905], [2.367, 2.335, 13.596], [4.146, 0.01, 10.052], [2.856, 9.693, 6.136], [1.274, 7.26, 11.47], [2.625, 0.078, 12.293], [3.469, 5.792, 9.188], [6.379, 8.073, 11.04], [3.13, 2.342, 15.037], [8.104, 3.951, 9.107], [0.556, 2.949, 9.098], [3.469, 4.04, 6.856], [9.568, 6.675, 12.82], [7.447, 10.14, 6.883], [7.338, 8.765, 13.306], [5.63, 2.911, 12.364], [0.248, 0.877, 13.656], [1.645, 5.663, 11.549], [0.25, 4.846, 11.459], [3.98, 4.497, 8.361], [5.157, 0.792, 7.714], [2.334, 5.273, 10.155], [7.661, 10.436, 11.261], [4.064, 0.43, 11.626], [7.414, 4.981, 6.819], [8.944, 9.944, 10.37], [9.755, 8.951, 11.353], [7.272, 6.583, 19.192], [2.171, 7.716, 19.642], [7.243, 1.258, 19.197], [5.561, 2.563, 19.75], [9.19, 7.731, 19.716], [5.629, 5.243, 19.621], [9.16, 2.533, 19.794], [0.371, 7.463, 17.701], [8.456, 1.284, 15.278], [5.663, 0.017, 19.545], [2.11, 9.4, 23.385], [5.542, 7.754, 19.666], [2.108, 2.716, 21.859], [2.266, 3.956, 17.293], [5.607, 7.964, 21.865], [9.33, 8.949, 17.983], [3.858, 6.561, 21.379], [7.404, 8.271, 17.963], [9.109, 9.396, 23.39], [7.358, 9.083, 21.572], [2.107, 1.339, 23.332], [7.662, 5.97, 14.723], [0.198, 2.836, 17.841], [3.86, 0.05, 22.957], [2.174, 8.739, 17.828], [6.414, 1.697, 15.456], [2.108, 6.59, 23.335], [0.358, 9.083, 21.569], [0.361, 6.562, 21.378], [4.025, 7.627, 17.625], [0.358, 3.833, 21.567], [5.608, 2.716, 21.86], [7.359, 0.049, 22.958], [2.106, 4.148, 23.386], [7.357, 6.563, 21.379], [1.927, 5.088, 19.105], [3.857, 1.312, 21.376], [7.359, 5.299, 22.958], [0.361, 1.311, 21.374], [9.108, 2.715, 21.859], [9.15, 5.23, 19.074], [5.61, 4.144, 23.388], [8.923, 0.166, 18.924], [3.858, 5.3, 22.96], [7.36, 1.311, 21.375], [5.569, 9.246, 17.838], [0.359, 5.299, 22.957], [9.109, 6.586, 23.332], [0.264, 1.351, 19.211], [3.859, 3.834, 21.571], [6.255, 3.59, 15.965], [9.108, 7.965, 21.863], [0.728, 10.101, 18.22], [3.862, 9.086, 21.568], [9.108, 1.335, 23.328], [3.959, 5.109, 17.627], [2.11, 7.966, 21.862], [3.974, 1.274, 19.243], [0.359, 0.05, 22.955], [1.174, 5.115, 16.196], [3.922, 6.333, 19.236], [6.476, 0.581, 17.258], [5.608, 9.394, 23.394], [3.544, 10.152, 18.13], [9.109, 4.146, 23.386], [2.11, 2.065, 19.694], [5.592, 3.909, 18.06], [6.867, 5.604, 17.49], [0.344, 6.255, 19.34], [5.61, 1.334, 23.327], [7.359, 3.834, 21.569], [5.606, 6.585, 23.334], [4.074, 7.726, 15.734], [4.012, 2.601, 17.757], [9.131, 9.977, 14.251], [3.805, 5.026, 13.911], [6.512, 2.14, 13.452], [0.392, 7.042, 15.448], [0.384, 8.564, 13.702], [7.516, 4.878, 16.02], [5.262, 8.967, 15.886], [2.45, 5.401, 12.896], [7.445, 2.954, 18.143], [1.898, 2.198, 16.099], [9.011, 4.154, 16.484], [9.474, 8.803, 16.005], [6.48, 6.532, 13.245], [10.238, 2.746, 15.316], [4.538, 6.553, 14.476], [3.488, 3.933, 15.236], [2.305, 8.096, 15.87], [9.091, 3.657, 18.218]]}, "notes_on_the_results": {"known_limit": "Where our DFT code holds a lanthanide's 4f shell in the core, it uses pslibrary's PAW files with an added f projector. That projector was set by agreement with VASP, so a repeat in VASP isn't wholly independent. "}, "run_times": ["melt and quench of 2 cells with the learned potential PET-MAD, 64 runs (164 atoms): 2,225 to 6,183 s each on 4 vCPUs (AMD EPYC, Intel Xeon).", "r²SCAN relaxation in our DFT code, 128 runs (164 atoms): 113 to 864 s each on 16 vCPUs (AMD EPYC, Intel Xeon).", "HSE06 single point in our DFT code, 4 runs (164 atoms): 510 to 821 s each on 16 vCPUs (AMD EPYC, Intel Xeon)."]}